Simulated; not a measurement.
{"formula": "PaOBr3", "space_group": "C2/m", "property": "Seebeck coefficient against doping and temperature", "of": {"carriers": "electrons"}, "method": {"name": "Boltzmann equation at a constant relaxation time, on HSE06's bands with spin–orbit coupling, as our own script fitted them to its levels and r²SCAN's", "program": "The DFT code and BoltzTraP2 26.3.1", "known_error": "In our only tests with gaps over 1 eV in r²SCAN, on three oxides and TiCoSb, whose gaps reach 2.2 eV, it fell short of all 14 measured coefficients, typically by a third."}, "notes": ["BoltzTraP2 interpolated the bands from 106 k-points that symmetry leaves distinct, and misses further points near the edges by about 1 meV.", "Each mass is that of one parabolic band with as many electrons and the same conductivity or Seebeck coefficient.", "While one sign of carrier conducts, the coefficient depends on how the relaxation time changes with energy, and not on its length. The second set of values has scattering in proportion to the density of states, which in doped crystals missed measurements by more, nearly always falling short, and sometimes had the wrong sign.", "Doping only moves the Fermi level in the static crystal's bands, which is crude at 10²¹ per cm³. Phonon drag and polarons are left out, and whether the crystal can be so doped or so heated isn't calculated.", "The remaining notes are on the crystal's structure and ground state.", "Few compounds of Pa have been made, so a missing competing phase is likelier than usual.", "Where empty 5f levels set the gap, that in r²SCAN+rVV10 can be far narrower than a hybrid functional's, and we haven't tested it against measurement.", "With spin–orbit coupling a gap in r²SCAN+rVV10 is usually too narrow, so it needn't be nearer the real one than the gap without."], "caution": "Some of these results are doubtful; see the notes after them.", "values": {"net_doping_per_cm3": [1e+18, 1e+19, 1e+20, 1e+21], "seebeck_coefficient_microvolt_per_K": {"300 K": [-798, -600, -402, -202], "600 K": [-843, -644, -446, -246], "900 K": [-862, -664, -465, -265]}, "seebeck_coefficient_with_scattering_by_density_of_states_microvolt_per_K": {"300 K": [-827, -628, -429, -222], "600 K": [-851, -653, -454, -252], "900 K": [-862, -664, -465, -264]}, "seebeck_coefficient_by_axis_microvolt_per_K": {"best conducting": {"300 K": [-799, -601, -402, -202], "600 K": [-843, -645, -446, -246], "900 K": [-862, -664, -465, -265]}, "second": {"300 K": [-787, -589, -391, -201], "600 K": [-830, -632, -433, -232], "900 K": [-850, -651, -453, -252]}, "third": {"300 K": [-726, -528, -328, -118], "600 K": [-842, -644, -448, -266], "900 K": [-941, -743, -545, -355]}}, "conductivity_over_relaxation_time_1e18_per_ohm_m_s": {"300 K": [0.0014, 0.014, 0.14, 1.4], "600 K": [0.0014, 0.014, 0.13, 1.3], "900 K": [0.0012, 0.012, 0.12, 1.2]}, "conductivity_over_relaxation_time_by_axis_1e18_per_ohm_m_s": {"best conducting": {"300 K": [0.0042, 0.042, 0.41, 4.0], "600 K": [0.0039, 0.039, 0.39, 3.9], "900 K": [0.0036, 0.036, 0.36, 3.5]}, "second": {"300 K": [0.00013, 0.0013, 0.013, 0.12], "600 K": [0.00011, 0.0011, 0.011, 0.11], "900 K": [9.5e-05, 0.00095, 0.0095, 0.092]}, "third": {"300 K": [2.9e-05, 0.00029, 0.0028, 0.022], "600 K": [1.8e-05, 0.00018, 0.0018, 0.016], "900 K": [2e-05, 0.0002, 0.002, 0.02]}}, "fermi_level_above_the_conduction_band_bottom_eV": {"300 K": [-0.2, -0.14, -0.08, -0.01], "600 K": [-0.42, -0.31, -0.19, -0.06], "900 K": [-0.66, -0.48, -0.3, -0.12]}, "conductivity_mass_in_electron_masses": {"300 K": [20, 20, 20, 20], "600 K": [21, 21, 21, 21], "900 K": [23, 23, 23, 23]}, "seebeck_mass_in_electron_masses": {"300 K": [11, 11, 11, 9.7], "600 K": [7.5, 7.5, 7.4, 7.1], "900 K": [5.8, 5.8, 5.8, 5.5]}, "highest_power_factor_over_relaxation_time_1e10_W_per_m_K2_s": {"300 K": 5.6, "600 K": 8.1, "900 K": 8.5}, "doping_at_that_power_factor_per_cm3": {"300 K": 1e+21, "600 K": 1e+21, "900 K": 1e+21}, "seebeck_coefficient_at_that_power_factor_microvolt_per_K": {"300 K": -202, "600 K": -246, "900 K": -265}, "gap_of_these_bands_eV": 2.92}, "structure": {"cell": {"a": 16.901, "b": 3.992, "c": 9.716, "beta": 118.69}, "sites": [["Pa", "4i", 0.2123, 0, 0.3144], ["O", "4i", 0.2704, 0, 0.585], ["Br", "4i", 0.0403, 0, 0.2492], ["Br", "4i", 0.3796, 0, 0.356], ["Br", "4i", 0.3332, 0, 0.935]], "relaxed_in": "r²SCAN+rVV10", "starting_structure": "a measured one from the Crystallography Open Database"}, "ground_state": {"method": "r²SCAN+rVV10", "program": "dft", "energy_above_hull_meV_per_atom": 0, "magnetic_order": "none"}, "notes_on_the_results": {"notes": ["The electrons are so heavy that they may hop rather than move in bands, which the calculation assumes.", "The bands are r²SCAN's, corrected by a fit to HSE06's own levels at 42 k-points. Near the edges the fit misses a point that is left out of it by about 8 meV, on average.", "The bands have a gap of 2.92 eV, against a gap of 1.81 eV in r²SCAN with spin–orbit coupling. HSE06 places f bands only roughly, so these results would be unreliable if the narrow f bands of Pa lay near a band edge, which this calculation doesn't tell.", "Within 0.3 eV of their bottom, the conduction bands have minima at a point near k = (0.68, 0.14, −0.58) (one valley), at the zone-boundary point k = (1, 0, −0.5) (one valley, 0.06 eV higher), at the zone-boundary point k = (1, 0, 0) (one valley, 0.23 eV higher), at Γ (one valley, 0.24 eV higher) and further off at other points. Here k is in the reciprocal axes of the conventional cell. Near the conduction band's bottom the fit misses one of HSE06's own levels by 45 meV, so a valley there may be only the fit's, and the electrons' masses and coefficients may be well off. Valleys with a barrier of under 15 meV between them count as one.", "The electrons are so heavy that their band is probably the f band of Pa, so these values are unreliable.", "The values without an axis are for grains of all orientations side by side. In so low a symmetry the axes are the conductivity's principal ones, which are found anew at each doping and temperature. It can conduct under 5% as well along the second and along the third as it does at best, so the coefficient there is of little use.", "The highest power factor is sought among the dopings of 10¹⁷ to 10²¹ per cm³ that give the coefficient the carriers' own sign, and leave the Fermi level within 0.5 eV of the gap. At 300, 600 and 900 K it is still rising at one of those limits.", "The remaining notes are on the crystal's structure and ground state.", "The crystal's relaxation moved far from the starting structure."]}, "run_times": {"this_property": ["r²SCAN single point, 2 runs (10 atoms): 12 s (36 k-points) and 32 s (144 k-points) on 4 vCPUs (AMD EPYC).", "r²SCAN single point with band energies (10 atoms, 36 k-points, bands at 99 k-points): 9 s on 16 vCPUs (AMD EPYC).", "r²SCAN single point with band energies (10 atoms, 36 k-points, bands at 46 k-points): 14 s on 4 vCPUs (AMD EPYC).", "r²SCAN+SOC single point with band energies, 4 runs (10 atoms, 36 k-points): from 10 s (bands at 11 k-points) to 22 s (bands at 86 k-points) on 16 vCPUs (AMD EPYC), summing to 63 s.", "Gaussian-process model of a hybrid's correction to the bands, 3 runs: 1 to 2 s each on 4 vCPUs (AMD EPYC), summing to 5 s.", "HSE06+SOC single point with band energies, 2 runs (10 atoms, 24 k-points, light settings): 8.9 min (bands at 13 k-points) and 12 min (bands at 18 k-points) on 16 vCPUs (AMD EPYC).", "BoltzTraP2, band interpolation and Boltzmann transport (10 atoms, 21 bands, 106 irreducible k-points): 7 s on 4 vCPUs (AMD EPYC).", "BoltzTraP2, band interpolation and search for valleys (10 atoms, 21 bands, 106 irreducible k-points): 3 s on 4 vCPUs (AMD EPYC).", "Together these used 5.9 vCPU-hours."]}}